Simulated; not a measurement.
{"formula": "FrV5Te8", "space_group": "C2/m", "property": "relaxed structure and formation energy", "method": {"name": "r²SCAN+rVV10", "program": "dft", "known_error": "On compounds with a large volume per atom in our tests, it missed measured formation enthalpies by 0.06 eV per atom and volumes by 1.7% on average."}, "notes": ["DFT took every step of the relaxation. No distortion of lower symmetry was looked for, except any that an order of spins or orbitals brings, so the crystal may be unstable against one.", "The values with spin–orbit coupling rest on a further run, with no atom moved and the spins started along c. All the others leave it out.", "The hull is built from a list of measured and predicted phases of these elements, in the same method. Most of those were relaxed by a learned potential and then loosely by DFT, which in a few left the potential's cell as it was.", "The states at the Fermi level are averaged over about 0.1 eV.", "A label such as V1 counts that element's sites, in the structure's order.", "The formation energy is relative to bcc Fr (a calculated form, as the solid has never been made), bcc V and trigonal Te.", "Our list of phases has no other structure of this formula, so none was compared.", "Nearly all the compounds of Fr from which the hull is built are copies of like elements' compounds, so a missing competing phase is likelier than usual.", "Francium has no stable isotope, so this crystal is radioactive.", "r²SCAN+rVV10 can give a metal moments that are too large, or that the real one lacks, and can choose the wrong order.", "r²SCAN's large moments on V made several metals' volumes over 5% too large in our tests."], "values": {"formation_energy_eV_per_atom": -0.656, "energy_above_hull_meV_per_atom": 0, "band_gap_eV": 0.0, "states_at_fermi_level_per_eV_per_atom": 0.43, "unenhanced_sommerfeld_coefficient_mJ_per_K2_per_mol_of_atoms": 1.01, "density_g_per_cm3": 6.52, "volume_Å3_per_atom": 27.27, "magnetic_order": "ferromagnetic", "kind_of_order_is_decided_in_this_method": true, "net_moment_μB_per_formula_unit": 10.02, "formation_energy_with_spin_orbit_eV_per_atom": -0.653, "band_gap_with_spin_orbit_eV": 0.0, "states_at_fermi_level_with_spin_orbit_per_eV_per_atom": 0.34, "dimensions_of_bonding": 3, "is_polar": false, "nearest_neighbours_Å": {"V–Te": 2.66, "Fr–Te": 3.8}, "neighbours": {"Fr": "10 Te (2 at 3.80, 4 at 3.88 and 4 at 3.94 Å) and 2 Fr at 3.96 Å", "V1": "6 Te (2 at 2.75 and 4 at 2.77 Å) [VTe₆ octahedron, angles 87 to 93°]", "V2 and V3": "6 Te at 2.66 to 2.89 Å and 1 V at 3.16 Å [VTe₆ octahedron, angles 80 to 97°]", "Te1": "4 V (1 at 2.66, 2 at 2.77 and 1 at 2.80 Å) and 1 Fr at 3.80 Å", "Te2": "5 V (2 at 2.83, 2 at 2.85 and 1 at 2.89 Å)", "Te3 and Te4": "3 V at 2.71 to 2.76 Å and 2 Fr at 3.88 to 3.94 Å"}, "lowest_mixture_of_other_formulas": [{"formula": "VTe2", "space_group": "Pa-3", "share_of_atoms": 0.429, "formation_energy_eV_per_atom": -0.547, "structure_is_by_analogy": true}, {"formula": "VTe", "space_group": "P6_3/mmc", "share_of_atoms": 0.381, "formation_energy_eV_per_atom": -0.633, "structure_is_from": "the Materials Project"}, {"formula": "Fr3VTe4", "space_group": "Pnma", "share_of_atoms": 0.191, "formation_energy_eV_per_atom": -0.943, "structure_is_by_analogy": true}], "energy_above_that_mixture_meV_per_atom": -1}, "structure": {"cell": {"a": 20.18, "b": 3.956, "c": 9.843, "beta": 103.7}, "sites": [["Fr", "2a", 0, 0, 0], ["V", "2d", 0, 0.5, 0.5], ["V", "4i", 0.1537, 0, 0.5016], ["V", "4i", 0.2048, 0, 0.8307], ["Te", "4i", 0.0697, 0, 0.6733], ["Te", "4i", 0.2588, 0, 0.3466], ["Te", "4i", 0.3319, 0, 0.0065], ["Te", "4i", 0.4092, 0, 0.6691]], "relaxed_in": "r²SCAN+rVV10", "before_relaxation": {"source": "a guess, made by putting other elements into another crystal's structure, with its cell estimated from like compounds, by learned potentials and a fit to DFT's volumes", "space_group": "C2/m", "cell": {"a": 20.505, "b": 4.007, "c": 9.817, "beta": 104.24}, "sites": [["Fr", "2a", 0, 0, 0], ["V", "2d", 0, 0.5, 0.5], ["V", "4i", 0.1556, 0, 0.496], ["V", "4i", 0.2045, 0, 0.8294], ["Te", "4i", 0.071, 0, 0.6682], ["Te", "4i", 0.2592, 0, 0.3444], ["Te", "4i", 0.3309, 0, 0.0074], ["Te", "4i", 0.4093, 0, 0.6704]]}}, "notes_on_the_results": {"notes": ["Through its 6 Te, V1 shares edges with 6 V, and corners with 4 V (V–Te–V 129°). Through its 6 Te, V2 shares a face with 1 V, edges with 6 V, and corners with 4 V (V–Te–V 126 to 131°). Through its 6 Te, V3 shares a face with 1 V, edges with 4 V, and corners with 6 V (V–Te–V 126 to 131°). That count leaves out Fr.", "The relaxed crystal is itself among the listed phases, one built by analogy with a form of CsCr₅Te₈."]}, "run_times": {"relaxation_and_ground_state": ["r²SCAN+rVV10 single point (14 atoms, 24 k-points, spin-polarised): 2.6 min on 4 vCPUs (Intel Xeon).", "r²SCAN+rVV10 single point, 36 runs: from 19 s (14 atoms, 96 k-points, light settings) to 24 min (28 atoms, 240 k-points, spin-polarised) on 16 vCPUs, summing to 96 min.", "r²SCAN+rVV10 single point, 2 runs (spin-polarised): 8.1 min (28 atoms, 60 k-points, light settings) and 17 min (56 atoms, 120 k-points) on 32 vCPUs.", "r²SCAN+rVV10 relaxation, 2 runs (spin-polarised): 7.2 min (14 atoms, 108 k-points, 7 steps) and 11 min (28 atoms, 60 k-points, 5 steps) on 16 vCPUs (Intel Xeon).", "r²SCAN+rVV10 relaxation (56 atoms, 32 k-points, spin-polarised, 14 steps): 79 min on 32 vCPUs (Intel Xeon).", "r²SCAN+rVV10 single point, with its SCF unconverged (28 atoms, 60 k-points, spin-polarised, light settings): 7.8 min on 16 vCPUs (Intel Xeon).", "r²SCAN+rVV10 single point with band energies, 2 runs (14 atoms, 480 k-points, spin-polarised): 2.5 min (bands at 27 k-points) and 3.0 min (bands at 204 k-points) on 16 vCPUs (AMD EPYC).", "r²SCAN+rVV10 single point with density of states (14 atoms, 60 k-points, 480-point k-mesh for the density of states, spin-polarised): 49 s on 16 vCPUs (AMD EPYC).", "r²SCAN+rVV10+SOC single point with density of states (14 atoms, 60 k-points, 480-point k-mesh for the density of states): 20 min on 16 vCPUs (Intel Xeon).", "Together these used 95 vCPU-hours."]}}